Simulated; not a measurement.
{"film": "amorphous In–Ga–Zn oxide (In:Ga:Zn = 3:1:2)", "defect": "an oxygen vacancy", "series": "Oxygen vacancies in amorphous In–Ga–Zn oxide (In:Ga:Zn = 3:1:2), from site to site", "method": "Plane-wave PAW DFT in our DFT code, at the one k-point (¼, ¼, ¼) and at the film's own fixed lattice. r²SCAN found the structures, with the middle of a smooth cutoff at 330 eV in the searches and then at 540 eV. HSE06, DD-PBE0 and HISS are single points at those structures, at 510 eV. DD-PBE0 has 1/ε∞ = 0.26 of exact exchange, by the film's calculated ε∞, and HISS is a double range-separated hybrid. An even number of electrons was relaxed without spin, and then tested for a lower magnetic state in r²SCAN, but in the hybrids only at saddles with a narrow gap. \"HSE06, relaxed\" is no single point, but has each structure converged again in HSE06. At each charge DFT relaxed starting structures about the site, and for a full shell that stayed there a learned potential proposed more. The lowest form at the site was taken, which needn't be the lowest in the cell. Where hops were searched, it then settled, step by step, into any lower minimum that it reaches with its electrons kept, either over less than 0.2 eV or, if that minimum is no hop away, by a way no higher than its lowest hop. Values are for the settled form unless they say otherwise. A vacancy lies at that O site of the perfect film which is left over when all O are matched to those by the least movement, so it can move while trapped electrons stay on some of the same metals. An ionised one often settles at another site, and its main level then includes that move. Annealing, which wasn't done, would let an ionised one find lower sites and the glass close up further about it, and so raise its levels. A formation energy has the Fermi level at the conduction edge, counts O from ½O₂ and H from ½H₂ at rest, and has Kumagai and Oba's correction for a charge's images. A level (q/q′) is the Fermi level at which those charges tie. Levels are counted from the same method's conduction edge in the perfect cell, with its atoms at rest, so a negative one is in the gap and a positive one in the band. That edge is at Γ, from a 2×2×2 mesh. Electrons that spread over more than a quarter of the atoms are the band's, and give no value. Atoms' shares and charges, lengths and harmonic wavenumbers are r²SCAN's. A free energy adds the ideal gas and three modes for each atom that comes or goes, and no other change in the film's vibrations or edges. To see whether the glass itself had relaxed, each full shell's form was undone, with any missing O put back in the best of up to 25 holes. A form one hop away wasn't, and may include such a gain. It's the end of one of the lowest few hops, and others may end lower. In, Ga and Zn count as bonded to O within 2.65, 2.35 and 2.5 Å, and to H within 2.45, 2.2 and 2.25. A bond to O is broken or made if it passes that by 0.15 Å on both sides. Coordinates are in Å from the O, the vacant site, the H or the middle of two H.", "film's_making": "The film is modelled by 7 cubic, periodic and stoichiometric cells of 168 atoms, with no surface and no hydrogen of their own. A learned potential cooled each from a melt, at 10 K/ps from 1,900 to 700 K, at no pressure. 1 more of this film's cells was dropped for beginning to crystallise. r²SCAN relaxed the cells to zero pressure, though a cube keeps a shear stress of about 1 GPa, and aged them: it put a vacancy (neutral, and +2) or a proton at each O, or a hydride beside each metal atom, relaxed, undid that and relaxed again, and kept any form that was over 0.04 eV lower with no O–O or metal–metal bond. A wider search can still find lower ones. A sputtered or ALD film isn't made so, and its structure may differ.", "known_errors": "At 34 sites r²SCAN's search was repeated with twice the effort and another seed. Of their 60 forms, 49 kept their energy within 0.05 eV. Seven came out lower, by up to 0.4 eV (about 30% of r²SCAN's gap), and four higher, by up to 0.75. Forms in five compositions were relaxed again in cells eight times as large, in r²SCAN at the lower cutoff and with no new search. Some bare vacancies then gave their electrons to the band, and fell by 0.4 to 1.5 eV (30% of r²SCAN's gap or more), so the small cell can hold forms that a film wouldn't. They were all three neutral ones whose filled level lay within 0.3 eV of the conduction edge, three of 13 from there to 0.7, and seven of nine at +1 within 0.6, but none of 13 deeper forms. With electrons kept at the defect, 39 levels moved by 0.05 eV (root mean square; 4% of that gap), and 81 formation energies by 0.06, but 20 others, in which more than five atoms move over 0.5 Å, by 0.18 (15%). At the same structures, 16 r²SCAN levels differed in VASP by 0.04 eV, and 40 formation energies by 0.07 (root mean squares; 3 and 5% of the gap). From each method's conduction edge, 29 levels lay on average 0.57 eV higher in r²SCAN than in the RPA with G₀W₀'s edge, and 0.40 higher in HSE06 (19 and 14% of G₀W₀'s gap). DD-PBE0's and HISS's differed from the RPA's by 2 and 5% of it (root mean squares), though their gaps are 17% wider. Where the ionised vacancy barely stays at its site, how far it settles depends on the search. ", "lab_check": "We found no measured thermodynamic level or formation energy of this defect in an amorphous film, so those and their trends with composition are unchecked. In crystalline ZnO, each method makes the vacancy deep, with no stable +1 charge, as is observed. Its filled level's depth there was 32% (1.0 eV) less than its absorption peak's energy in HSE06, which misses our bar of 0.8 eV, and 9 to 11% less in DD-PBE0 and HISS. With no bar set, 53 neutral vacancies' filled levels in amorphous InGaZnO₄ were compared with the mean optical depths of states in two sorts of transistor, which were put down to vacancies only by comparison with DFT. On average HSE06's were 17 and 31% too shallow, DD-PBE0's 36 and 13% too deep, and HISS's within 15%. HSE06's gap of amorphous InGaZnO₄ is 21% under measured ones, and DD-PBE0's and HISS's are 8 to 9% over.", "cell": {"atoms": "In36 Ga12 Zn24 O96", "side_Å": 12.86, "film's_density_g/cm³": 6.19}, "site": "cell 6, site 94 (In2GaZn), an O that was chosen at random, apart from its cell's others", "that_O_in_the_perfect_film": {"its_metals_(and_how_many_O_each_has)": "Ga at 1.98 Å (5 O), Zn at 1.99 Å (4 O), In at 2.16 Å (6 O), In at 2.26 Å (7 O)", "Bader_charge_e": -1.3, "electron's_potential_energy_over_the_mean_at_O_eV": 0.18, "atoms_within_3.5_Å_xyz": "O 0.00 0.00 0.00; Ga 1.36 -0.60 1.32; Zn -0.50 -0.89 -1.71; In -1.75 -0.83 0.95; In -0.66 2.03 0.74; O 1.19 1.26 1.95; O 0.34 -2.23 1.49; O -2.63 1.12 0.03; O -1.38 0.53 2.51; O -2.15 -1.81 -0.91; O -0.53 2.56 -1.43; O 2.84 -0.88 0.33; O 0.89 -2.29 -1.84; Zn 2.59 -1.10 -1.53; O -1.19 0.42 -2.95"}, "cell's_gap_eV": {"r²SCAN": 1.11, "HSE06": 2.2, "DD-PBE0": 2.98, "HISS": 3.09, "HSE06, relaxed": 2.25}, "calculated_static_permittivity_in_the_correction": 13.9, "charges": [{"charge": "+2", "starting_structures": "25", "film's_change": {"furthest_move": "O by 1.65 Å", "move_over_0.5_Å": "3 O and 2 Zn", "bonds_broken": "3 In–O, 1 Ga–O and 2 Zn–O", "bonds_made": "1 In–O, 2 Ga–O and 3 Zn–O"}, "atoms_within_3.5_Å_xyz": "O -0.04 0.54 1.58; In -1.58 -0.85 0.80; Ga 1.40 -0.76 1.43; O 0.22 -2.12 1.05; In -0.90 2.38 0.68; O -2.48 1.02 0.06; Zn -0.68 -1.27 -2.42; O 2.77 -0.56 0.31; O -1.99 -1.85 -1.03; O -0.54 2.52 -1.44; Zn 2.57 -1.15 -1.50; O 0.96 -2.28 -2.03; O -1.22 0.46 -3.05; O 2.17 0.33 -2.66; In 0.68 1.65 -3.01", "formation_energy_eV": {"r²SCAN": 2.32, "HSE06": 2.44, "DD-PBE0": 3.14, "HISS": 3.49, "HSE06, relaxed": 2.5}, "of_which_the_images'_correction_in_r²SCAN_eV": 0.38, "to_add_for_a_free_energy_eV": {"for its O, against 0.2 bar of O₂": {"100 °C": -0.39}}}, {"charge": "+1", "starting_structures": "1, of which 1 gave electrons to the conduction band", "no_form": "r²SCAN found none here, and the hybrids weren't tried."}, {"charge": "0", "starting_structures": "59, of which 54 gave electrons to the conduction band and 5 went to another place or bonding", "no_form": "r²SCAN found none here, and the hybrids weren't tried."}], "level_(+2/0)_from_the_conduction_edge_eV": "None was found: in r²SCAN no starting structure held further electrons at the defect while that stayed at its site, so there it's a shallow donor.", "notes": ["At charge +2, the film doesn't go back once the defect is undone, but in r²SCAN stays 0.49 eV over where it began."], "note_on_the_runs": "A run of rough relaxations has up to four, with the time of all and the steps of the longest.", "run_times": ["rough r²SCAN relaxations of a search, in our DFT code, 22 runs (167 to 168 atoms): 51 to 558 s each on 8 vCPUs (AMD EPYC).", "relaxations with a learned potential, and not DFT (167 atoms): 6 s on one shared H100.", "rough r²SCAN relaxations of a search, in our DFT code, 10 runs (167 atoms): 395 to 1,549 s each on 4 vCPUs (AMD EPYC, Intel Xeon).", "r²SCAN relaxation and single point, in our DFT code, 3 runs (167 to 168 atoms): 220 to 301 s each on 8 vCPUs (AMD EPYC).", "single points in HSE06, DD-PBE0, HISS, with the search for lower states, in our DFT code, 2 runs (167 to 168 atoms): 40 to 66 s each on one H200.", "HSE06 relaxation and single point, in our DFT code, 2 runs (167 to 168 atoms): 20 to 32 s each on one H200.", "the molecule O₂ in each method, in our DFT code (2 atoms): 46 s on one H200.", "r²SCAN force constants by finite differences, in our DFT code (168 atoms): 253 s on 8 vCPUs (AMD EPYC).", "single points in r²SCAN, HSE06, DD-PBE0, HISS, with the search for lower states, in our DFT code (168 atoms): 137 s on one H200.", "single points in HSE06, with the search for lower states, in our DFT code (168 atoms): 41 s on one H200."]}